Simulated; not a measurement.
{"material": "amorphous Si₆₇N₃₃ at 2.723 g/cm³", "family": "covalent amorphous films", "design": {"base": "Si", "second": "N", "second_percent": 33, "third": null, "third_percent": 0, "fourth": null, "fourth_percent": 0, "packing": 103}, "nominal_atomic_percent": {"N": 33.0, "Si": 67.0}, "method": "One cell of this glass, which learned potentials quenched from the melt and DFT then relaxed. One cell's values scatter about the glass's. Springs hindered gas molecules from forming while it was hot, and where there is Si they also hinder any O from bonding to C or H. The density is an input. So fast a quench leaves far more dangling bonds than a real film has, and the composition may really crystallise or unmix. VASP then calculated the cells in r²SCAN+rVV10 at one k-point, without spin. A cell counts as relaxed if no force is over 0.15 eV/Å. A learned potential proposes how the ions follow a strain or a field, and directions in which it slides are pinned. That can leave one cell's modulus a fifth too high. The moduli are Voigt's averages, an upper bound. Neighbours are counted within 0.4 Å of the sum of their covalent radii but not across four-membered rings, and their means are over the atoms other than hydrogen. The mean bond length averages each kind of bond's median, and leaves out bonds to hydrogen. The formation energy is from the elements' crystals and molecules, whose runs had their own cutoff and k-meshes, with no correction. The electrons' responses are plain r²SCAN's. The spectrum is of independent electrons on a finer mesh, with the empty bands raised by HSE06's shift. The index is at 633 nm, from ε∞ in a finite field, with that spectrum's dispersion. A defect's absorption can pull a cell's index below √ε∞.", "check_against_measurements": {"summary": "Against measurements on deposited films, at their measured densities, this method's mean error, and its root-mean-square error in a change, were: Young's modulus 15% high and 31% (9 cases, and 4 with no value); index 31% high and 76% (10 cases, and 7 with no value); dielectric constant κ 4% low and 23% (13 cases, and 1 with no value). Over amorphous materials of all sorts, they were 1% high and 2% for 50 bond lengths, and 1% high and 13% for 53 coordination numbers. The index did no better than predicting no change. No formation energy or thermal conductivity was compared.", "properties": {"Young's modulus": {"bar": "missed, with an error in a change of 31%, against a bar of 22% and 143% for predicting no change", "least_change_taken_as_resolved": "37%"}, "dielectric constant κ": {"bar": "missed, with an error in a change of 23%, against a bar of 15% and 40% for predicting no change", "least_change_taken_as_resolved": "27%"}, "mean bond length": {"bar": "missed, with an error in a change of 2.7% among films, against a bar of 2% and 22% for predicting no change", "least_change_taken_as_resolved": "4%"}, "mean coordination number": {"bar": "missed, with an error in a change of 13% (15% among films), against a bar of 10% and 69% for predicting no change", "least_change_taken_as_resolved": "17%"}}, "failed": {"refractive index": "an error in a change of 76%, against a bar of 3.5% and 18% for predicting no change"}}, "doubts": ["Its gap in r²SCAN is under 0.25 eV on the spectrum's finer mesh, and defect levels often inflate such a cell's ε∞, which here is 12.8."], "atoms_in_the_cell": {"N": 32, "Si": 65}, "density_g_per_cm3": 2.723, "youngs_modulus_gpa": 169.272, "mean_coordination": 3.649, "mean_bond_length_angstrom": 2.036, "formation_energy_ev_per_atom": -0.416, "pressure_gpa": -0.134, "bulk_modulus_gpa": 113.845, "shear_modulus_gpa": 67.59, "electronic_dielectric_constant": 12.838, "hse06_gap_between_levels_at_gamma_ev": 0.317, "failures": [], "structure_from_the_learned_potential": {"cubic_cell_side_angstrom": 11.151, "positions_angstrom": {"N": [[1.711, 3.932, 10.446], [3.724, 10.089, 6.558], [5.594, 6.654, 9.19], [9.935, 4.361, 6.849], [0.775, 4.824, 4.894], [2.485, 3.692, 2.263], [3.873, 6.341, 5.887], [8.512, 4.358, 2.353], [10.756, 2.569, 2.996], [1.204, 8.81, 6.445], [10.413, 7.239, 5.432], [6.525, 5.999, 1.107], [1.55, 7.484, 3.881], [1.615, 6.092, 1.415], [7.938, 0.819, 10.125], [10.041, 2.891, 9.438], [3.158, 7.869, 8.2], [3.63, 2.435, 8.732], [8.246, 6.889, 10.019], [10.681, 7.285, 0.074], [10.174, 7.914, 8.303], [7.658, 4.465, 8.853], [9.249, 1.997, 0.92], [10.476, 6.197, 2.858], [1.131, 6.177, 7.208], [3.979, 5.461, 0.235], [10.439, 5.298, 9.318], [10.673, 4.442, 0.749], [6.951, 3.32, 0.327], [3.939, 6.567, 2.809], [3.388, 5.144, 8.547], [1.292, 3.401, 7.614]], "Si": [[5.914, 1.909, 4.484], [3.895, 5.556, 4.278], [1.535, 9.018, 4.717], [11.137, 8.945, 0.489], [7.416, 10.21, 6.96], [4.636, 5.347, 9.758], [4.978, 1.938, 9.68], [7.658, 9.705, 4.706], [10.478, 0.77, 5.902], [4.883, 6.559, 1.33], [3.878, 0.945, 3.919], [9.112, 4.113, 5.316], [2.462, 4.724, 0.794], [7.792, 7.051, 0.527], [5.25, 10.031, 9.533], [4.908, 8.048, 8.344], [3.669, 9.982, 4.806], [6.564, 2.592, 6.66], [9.971, 6.877, 9.697], [7.233, 6.204, 8.79], [8.452, 1.109, 7.089], [5.264, 7.444, 6.049], [5.043, 10.921, 7.368], [9.638, 2.125, 4.268], [7.607, 9.285, 1.168], [8.738, 7.534, 4.9], [6.29, 0.282, 1.711], [11.1, 10.572, 3.986], [5.569, 8.798, 4.12], [9.195, 9.454, 8.458], [2.478, 3.72, 8.856], [1.212, 1.637, 7.114], [1.765, 11.084, 8.894], [2.855, 6.354, 7.399], [2.173, 4.089, 4.066], [7.359, 6.654, 6.524], [2.754, 2.192, 5.451], [0.629, 1.169, 2.514], [7.64, 1.705, 0.433], [6.93, 4.405, 1.685], [2.466, 9.33, 7.498], [2.406, 7.307, 2.376], [2.14, 9.413, 1.337], [9.666, 9.9, 2.117], [7.698, 0.695, 3.629], [6.919, 4.582, 5.625], [11.104, 4.03, 10.303], [4.329, 1.161, 0.607], [9.82, 3.366, 1.769], [4.382, 2.049, 7.163], [0.508, 4.642, 6.657], [6.412, 3.739, 9.868], [2.783, 1.965, 2.135], [0.277, 6.407, 4.27], [3.277, 10.501, 10.767], [7.562, 10.224, 10.119], [5.709, 4.126, 3.703], [10.294, 0.599, 0.837], [5.341, 8.931, 1.737], [10.843, 10.647, 9.834], [9.371, 4.209, 8.495], [0.089, 7.572, 6.935], [8.981, 5.588, 3.515], [11.074, 6.046, 1.266], [9.372, 1.313, 9.225]]}}, "structure_relaxed_by_dft": {"cubic_cell_side_angstrom": 11.151, "positions_angstrom": {"N": [[1.683, 3.906, 10.451], [3.733, 10.086, 6.561], [5.585, 6.653, 9.169], [9.931, 4.37, 6.834], [0.776, 4.816, 4.901], [2.49, 3.656, 2.278], [3.866, 6.337, 5.891], [8.508, 4.34, 2.376], [10.79, 2.581, 2.996], [1.202, 8.814, 6.441], [10.4, 7.253, 5.419], [6.524, 5.974, 1.105], [1.557, 7.47, 3.879], [1.61, 6.059, 1.426], [7.921, 0.85, 10.096], [10.036, 2.898, 9.417], [3.145, 7.874, 8.194], [3.627, 2.45, 8.747], [8.246, 6.94, 10.056], [10.741, 7.305, 0.051], [10.155, 7.931, 8.3], [7.668, 4.506, 8.863], [9.291, 2.014, 0.892], [10.481, 6.208, 2.852], [1.115, 6.184, 7.2], [3.967, 5.402, 0.224], [10.426, 5.312, 9.315], [10.648, 4.466, 0.738], [6.976, 3.339, 0.304], [3.926, 6.476, 2.815], [3.359, 5.145, 8.551], [1.292, 3.394, 7.594]], "Si": [[5.923, 1.899, 4.511], [3.885, 5.506, 4.3], [1.537, 9.011, 4.711], [0.033, 8.956, 0.501], [7.413, 10.252, 6.921], [4.625, 5.334, 9.742], [4.91, 2.014, 9.79], [7.602, 9.704, 4.658], [10.468, 0.75, 5.881], [4.87, 6.495, 1.321], [3.899, 0.912, 3.941], [9.133, 4.145, 5.284], [2.452, 4.691, 0.804], [7.834, 7.054, 0.631], [5.285, 9.997, 9.53], [4.896, 8.041, 8.302], [3.674, 9.954, 4.796], [6.569, 2.631, 6.683], [9.968, 6.893, 9.713], [7.248, 6.251, 8.816], [8.446, 1.141, 7.067], [5.275, 7.446, 6.012], [5.051, 10.934, 7.363], [9.655, 2.158, 4.267], [7.51, 9.341, 1.209], [8.714, 7.545, 4.912], [6.406, 0.324, 1.694], [11.095, 10.546, 3.94], [5.518, 8.756, 4.042], [9.161, 9.439, 8.485], [2.447, 3.723, 8.862], [1.207, 1.63, 7.091], [1.778, 11.107, 8.886], [2.844, 6.356, 7.392], [2.158, 4.062, 4.076], [7.355, 6.658, 6.534], [2.773, 2.166, 5.451], [0.639, 1.155, 2.486], [7.673, 1.736, 0.422], [6.926, 4.392, 1.687], [2.46, 9.336, 7.503], [2.419, 7.266, 2.378], [2.231, 9.433, 1.388], [9.649, 9.89, 2.105], [7.723, 0.734, 3.653], [6.952, 4.592, 5.621], [11.081, 4.038, 10.3], [4.37, 1.107, 0.69], [9.836, 3.378, 1.771], [4.399, 2.074, 7.167], [0.502, 4.647, 6.652], [6.432, 3.741, 9.847], [2.786, 1.931, 2.155], [0.275, 6.4, 4.27], [3.325, 10.477, 10.751], [7.564, 10.238, 10.173], [5.718, 4.109, 3.721], [10.296, 0.587, 0.845], [5.184, 8.823, 1.631], [10.85, 10.664, 9.837], [9.37, 4.227, 8.476], [0.079, 7.58, 6.926], [8.98, 5.611, 3.496], [11.07, 6.059, 1.259], [9.356, 1.326, 9.205]]}}, "run_times": ["melt and quenches on learned NEPs in LAMMPS, and an anneal on PET-MAD-S 1.6, 6 runs (97 to 103 atoms): 3,458 to 4,536 s each on 4 vCPUs (AMD EPYC).", "r²SCAN+rVV10 relaxation in VASP, 6 runs (97 to 103 atoms): 378 to 1,241 s each on 16 vCPUs (AMD EPYC).", "r²SCAN response to a field in VASP, 3 runs (97 to 103 atoms): 1,453 to 2,128 s each on 16 vCPUs (AMD EPYC).", "r²SCAN+rVV10 force constants in VASP, 3 runs (97 to 103 atoms): 465 to 525 s each on 16 vCPUs (AMD EPYC).", "r²SCAN+rVV10 elastic constants in VASP, 6 runs (97 to 103 atoms): 681 to 1,042 s each on 16 vCPUs (AMD EPYC, Intel Xeon).", "HSE06 levels in VASP, 4 runs (97 to 103 atoms): 105 to 148 s each on 16 vCPUs (AMD EPYC).", "r²SCAN optical spectrum in VASP, 4 runs (97 to 103 atoms): 342 to 521 s each on 16 vCPUs (AMD EPYC, Intel Xeon).", "r²SCAN response to a field in VASP (again, by damped steps, as the Born charges had missed their sum rule) (103 atoms): 6,557 s on 16 vCPUs (AMD EPYC).", "r²SCAN response to a field in VASP, with no result: 5,008 s on 16 vCPUs (AMD EPYC)."]}